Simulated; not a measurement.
{"formula": "ZrVAs", "space_group": "P2_1/m", "property": "electric field gradients and quadrupole couplings", "method": {"name": "r²SCAN", "program": "dft", "known_error": "In our tests on 74 crystals, none a known magnet or with a U, 83 quadrupole couplings lay typically 10% from the measured ones, but small ones can be far off, and in four salts with nearly degenerate d orbitals Fe's Mössbauer splittings were mostly 1.6 to 3 times too large."}, "notes": ["The gradients are for atoms at rest. Vzz is the tensor's principal value of largest size. A coupling is the size of eQVzz/h, for the isotope's tabulated quadrupole moment Q (Stone, IAEA, INDC(NDS)-0833, 2021). A site's number counts its element's sites in the structure's order.", "The gradients are those of the magnetic state, whose order, uneven filling of the orbitals or slight distortion can give a site a gradient or an asymmetry that the structure's symmetry forbids. Where it makes a site's atoms differ, the largest is given. An NQR line leaves out the hyperfine field of that order, which would split it."], "caution": "Some of these results are doubtful; see the notes after them.", "values": {"sites": {"Zr1": {"Vzz_1e21_V_per_m2": 1.93, "asymmetry": 0.66, "isotope": "91Zr", "quadrupole_coupling_size_MHz": 8.21, "highest_NQR_line_MHz": 2.3}, "Zr2": {"Vzz_1e21_V_per_m2": -5.2, "asymmetry": 0.7, "isotope": "91Zr", "quadrupole_coupling_size_MHz": 22.1, "highest_NQR_line_MHz": 6.16}, "Zr3": {"Vzz_1e21_V_per_m2": 4.2, "asymmetry": 0.94, "isotope": "91Zr", "quadrupole_coupling_size_MHz": 17.9, "highest_NQR_line_MHz": 4.77}, "V1": {"Vzz_1e21_V_per_m2": -2.46, "asymmetry": 0.33, "isotope": "51V", "quadrupole_coupling_size_MHz": 3.1, "highest_NQR_line_MHz": 0.656}, "V2": {"Vzz_1e21_V_per_m2": -2.05, "asymmetry": 0.57, "isotope": "51V", "quadrupole_coupling_size_MHz": 2.58, "highest_NQR_line_MHz": 0.534}, "V3": {"Vzz_1e21_V_per_m2": -1.92, "asymmetry": 0.19, "isotope": "51V", "quadrupole_coupling_size_MHz": 2.41, "highest_NQR_line_MHz": 0.514}, "As1": {"Vzz_1e21_V_per_m2": -4.02, "asymmetry": 0.18, "Vzz_axis": "along b", "isotope": "75As", "quadrupole_coupling_size_MHz": 30.3, "highest_NQR_line_MHz": 15.2}, "As2": {"Vzz_1e21_V_per_m2": -1.88, "asymmetry": 0.89, "Vzz_axis": "along b", "isotope": "75As", "quadrupole_coupling_size_MHz": 14.2, "highest_NQR_line_MHz": 7.95}, "As3": {"Vzz_1e21_V_per_m2": -4.45, "asymmetry": 0.05, "Vzz_axis": "along b", "isotope": "75As", "quadrupole_coupling_size_MHz": 33.5, "highest_NQR_line_MHz": 16.7}}}, "structure": {"cell": {"a": 6.955, "b": 3.596, "c": 12.033, "beta": 89.8}, "sites": [["Zr", "2e", 0.0409, 0.25, 0.3826], ["Zr", "2e", 0.1473, 0.25, 0.0873], ["Zr", "2e", 0.5408, 0.25, 0.2803], ["V", "2e", 0.1291, 0.25, 0.7966], ["V", "2e", 0.5069, 0.25, 0.9176], ["V", "2e", 0.6264, 0.25, 0.5409], ["As", "2e", 0.2559, 0.25, 0.5902], ["As", "2e", 0.7471, 0.25, 0.078], ["As", "2e", 0.7567, 0.25, 0.7491]], "relaxed_in": "r²SCAN", "starting_structure": "a calculated one from the Alexandria database"}, "ground_state": {"method": "r²SCAN", "program": "dft", "energy_above_hull_meV_per_atom": 26, "magnetic_order": "antiferromagnetic"}, "notes_on_the_results": {"notes": ["By Löwdin's projections, As1's p orbital along the axis of Vzz holds 1.30 electrons, and the two across it 1.29 each on average; As2's p orbital along the axis of Vzz holds 1.29 electrons, and the two across it 1.30 each on average; As3's p orbital along the axis of Vzz holds 1.31 electrons, and the two across it 1.29 each on average. These counts move charge from anions to cations, so they compare only between sites with like neighbours, and to about 0.03 electron. In our tests an imbalance of under 0.2 electron followed the gradient poorly.", "At Zr1, Zr2, Zr3, V1, V2 and V3, a coarser mesh of k-points may change the gradient by up to a quarter, or by 0.04 × 10²¹ V/m² where it is small.", "Where the asymmetry is near 1, Vzz's sign and axis say little.", "The remaining notes are on the crystal's structure and ground state.", "The crystal lies 26 meV per atom above another structure of this formula, one from our own calculations in space group I4/mmm.", "Only some starts reach its moments, and DFT often gives such a metal moments that the real one lacks, so this one's may not be real."]}, "run_times": {"this_property": ["r²SCAN single point with electric field gradients, 2 runs (18 atoms, spin-polarised): 7.0 min (280 k-points) and 7.7 min (616 k-points) on 16 vCPUs (Intel Xeon).", "r²SCAN single point (18 atoms, 280 k-points, spin-polarised): 6.0 min on 16 vCPUs (Intel Xeon).", "Together these used 5.5 vCPU-hours."]}}